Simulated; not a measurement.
{"material": "amorphous Zn₅₆Si₂₄In₁₂Ga₈ oxide", "nominal_atomic_percent": {"Ga": 3.42, "In": 5.13, "O": 57.26, "Si": 10.26, "Zn": 23.93}, "how_its_cells_were_made": "The learned potential PET-MAD-S 1.6 cooled 6 melts of about 99 atoms (starting temperature 3300 to 4000 K) at 73 to 88 K/ps, with its pressure corrected to DFT's, to 45% of their starting temperature, and then to 300 K in a few ps. VASP, in r²SCAN+rVV10 without spin, then relaxed each glass's atoms and volume at 0 K. Springs kept the hot anions from pairing. So fast a quench leaves more disorder than a real glass has, and the composition may really crystallise or unmix.", "cells": 6, "density": {"method": "The volume that VASP's r²SCAN+rVV10 gave after the learned potential's quench.", "known_error": "It was 4% from the measured density (root mean square) in 45 oxide glasses and dense films.", "g_per_cm3": 4.8}, "thermal_conductivity": {"method": "Calculated by the harmonic theory of Allen and Feldman, in r²SCAN+rVV10 without spin, by our plane-wave PAW DFT code. That relaxed each cell's atoms again at its volume, to 0.003 eV/Å, and found its force constants by perturbation theory, at 500 eV and Γ. They were interpolated to 4×4×4 wavevectors, with the long-ranged forces of the Born charges. A mode's diffusivity sums its couplings to the others by the heat flux, and we gave that sum's delta function a Gaussian's standard deviation of 1.1 meV, which is four spacings of the lower half of the modes. The modes have Bose–Einstein statistics, and the structure is frozen at every temperature. Anharmonicity, the long free paths of sound waves, any electrons' heat and a film's interfaces are left out.", "known_error": "It usually reads low, and it failed its check on films. For about 55 bulk oxide glasses at room temperature, it gave a median 0.8 of the measured value, and 0.65 to 1.1 for eight in ten. About a quarter of those were measured as diffusivities, which we multiplied by our own heat capacities. For 19 oxide and nitride films the median was 0.8 too, but that range was 0.5 to 1.6, and it predicted the changes between one laboratory's films no better than assuming none. In–Zn and In–Ga–Zn oxides read 0.45 to 0.75, and no oxide of Hf or Zr could be checked. Other temperatures are nearly unchecked, and the cold values can be much lower still, as Si₃N₄'s was at 100 K.", "numerical_tests": "In tests on three to fourteen oxide cells each, other k-points, a higher cutoff or HSE06 moved the value at 300 K by under 2%. Twice the atoms moved Al₂O₃'s by 2%, and SiO₂'s by −1 ± 8%. VASP's force constants, with our own sum, agreed within 3% in two cells.", "at_300_k_w_per_m_k": 0.667, "its_standard_error_over_the_cells": 0.009, "by_cell_at_300_k_w_per_m_k": {"1": 0.661, "2": 0.69, "3": 0.682, "4": 0.629, "5": 0.672, "6": 0.668}, "thermal_diffusivity_at_300_k_mm2_per_s": 0.274, "by_temperature_w_per_m_k": {"100 K": 0.41, "150 K": 0.519, "200 K": 0.588, "250 K": 0.634, "300 K": 0.667, "400 K": 0.708, "500 K": 0.732, "600 K": 0.746}}, "minimum_thermal_conductivity": {"method": "Cahill and Pohl's formula, for comparison, with the speeds of sound from Voigt's averages of VASP's r²SCAN+rVV10 elastic constants. For those a learned potential proposed how the ions follow a strain.", "known_error": "For about 75 oxides and nitrides, the value at 300 K was a median 1.0 times the measured one, and 0.7 to 1.6 for eight in ten. Such cells' Young's moduli average about a fifth under the measured ones, so the speeds are probably a tenth low.", "longitudinal_and_transverse_speeds_km_per_s": [5.16, 2.65], "at_300_k_w_per_m_k": 0.96, "at_high_temperature_w_per_m_k": 1.1}, "thermodynamics": {"method": "Our harmonic sums over the same r²SCAN+rVV10 modes of our DFT code, at constant volume.", "known_error": "They weren't checked against measurements. They leave out anharmonicity, expansion, the glass transition and the configurational entropy.", "heat_capacity_j_per_g_k": {"100 K": 0.23, "150 K": 0.329, "200 K": 0.405, "250 K": 0.464, "300 K": 0.508, "400 K": 0.569, "500 K": 0.606, "600 K": 0.629}, "vibrational_entropy_at_300_k_j_per_k_and_mole_of_atoms": 20.4, "zero_point_energy_mev_per_atom": 73.1}, "vibrations": {"method": "Our sums over the same harmonic r²SCAN+rVV10 modes and Allen–Feldman diffusivities of our DFT code, with the cells pooled. A participation ratio is 1 where all atoms share a mode's energy equally.", "known_error": "They weren't checked against measurements. In four cells of various glasses, VASP's wavenumbers agreed within about 5 cm⁻¹ (root mean square). So small a cell describes the lowest band poorly, and overstates a localised mode's participation ratio.", "columns": ["per cent of the modes", "their mean diffusivity in mm²/s", "per cent of the conductivity at 300 K", "their mean participation ratio at Γ", "per cent of the infrared intensity at Γ, by the Born charges of every cell"], "by_wavenumber_per_cm": {"0 to 100": [10.8, 0.504, 27.0, 0.27, 1.2], "100 to 200": [20.9, 0.366, 36.7, 0.35, 5.1], "200 to 300": [14.7, 0.243, 16.0, 0.38, 8.3], "300 to 400": [10.7, 0.149, 6.3, 0.26, 9.0], "400 to 500": [11.7, 0.16, 6.4, 0.26, 15.8], "500 to 600": [10.6, 0.157, 4.9, 0.21, 12.6], "600 to 700": [6.3, 0.094, 1.5, 0.11, 7.2], "700 to 800": [2.3, 0.029, 0.1, 0.05, 3.2], "800 to 900": [4.1, 0.049, 0.3, 0.06, 11.2], "900 to 1000": [5.3, 0.121, 0.7, 0.09, 16.9], "1000 to 1100": [2.3, 0.11, 0.2, 0.05, 7.9], "1100 to 1200": [0.4, 0.046, 0.0, 0.02, 1.6]}}, "dielectric_response": {"method": "Perturbation theory in r²SCAN+rVV10 by our DFT code, on a shifted 2×2×2 mesh, with the ions' part from the harmonic modes at Γ. One soft mode can dominate that part in a cell, so these are medians over every cell.", "known_error": "These weren't themselves checked against measurements. In 356 oxide cells both constants were a median 2% above those of a method in VASP, whose static constant erred by about 25% against measured oxides. That one was 1.6 to 1.8 times too high for five of nine films with much La or Zr, and only 0.4 to 0.6 of the four highest measured constants, those of Nb₂O₅, SrTa₂O₆, LaLuO₃ and a bismuth borate.", "electronic_dielectric_constant": 3.42, "static_dielectric_constant": 11.2, "mean_born_charges_e": {"Ga": 2.8, "In": 3.15, "O": -1.9, "Si": 3.2, "Zn": 2.09}}, "run_times": ["r²SCAN+rVV10 relaxation, perturbation theory with a field and Allen–Feldman sums in our DFT code, 6 runs (96 to 103 atoms): 510 to 710 s each on 16 vCPUs (AMD EPYC)."]}